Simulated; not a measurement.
{"formula": "K2PuCl6", "space_group": "P-1", "property": "lattice thermal conductivity", "of": {"temperature_K": 300}, "method": {"name": "harmonic phonons by finite displacements in r²SCAN+rVV10", "program": "Our DFT code for the forces and phonopy 4.13 for the interpolation, with our own scripts for the force constants and sums", "known_error": "In our tests of r²SCAN, 11 of 136 crystals with a measured structure had an imaginary mode, and in 7 crystals whose lowest mode was at 20i to 73i cm⁻¹, VASP's lay within 9 cm⁻¹ of it."}, "notes": ["Wavevectors q are in the reciprocal axes of the conventional cell.", "The vibrations are calculated without spin–orbit coupling, which can shift them with such heavy atoms.", "We haven't tested the vibrations of any compound of Np, Pu, Am or Cm against measurement.", "The remaining notes are on the crystal's structure and ground state.", "The crystal's structure is within 0.1 Å of space group C2/m.", "A real form can lie above another if it is made at high pressure or temperature. DFT can also misrank two forms, as r²SCAN puts rutile above anatase, and hcp Co above bcc.", "A partly filled 5f shell has several states in r²SCAN, and a calculation can end in one that is up to 0.1 eV per atom above the lowest, with another gap and another ranking of the magnetic orders. An order of the 5f electrons can distort a crystal far more here than it really does: in our tests it strained a cubic one by 3.5%.", "r²SCAN puts the filled 5f levels of plutonium too high and the empty ones too low, so the real gap may be much wider than r²SCAN's, as it was by 1.5 to 2 eV in our tests of three dioxides.", "r²SCAN+rVV10 can choose the wrong magnetic order, or give one to a crystal that really has none."], "caution": "The crystal's structure or ground state is in some doubt; see the notes after the results.", "values": {"conductivity_W_per_m_K": null}, "structure": {"cell": {"a": 7.044, "b": 7.065, "c": 7.301, "alpha": 90.16, "beta": 118.62, "gamma": 119.75}, "sites": [["K", "2i", 0.487, 0.2503, 0.7214], ["Pu", "1a", 0, 0, 0], ["Cl", "2i", 0.0047, 0.802, 0.7042], ["Cl", "2i", 0.0826, 0.337, 0.8374], ["Cl", "2i", 0.4979, 0.2024, 0.2909]], "relaxed_in": "r²SCAN+rVV10", "starting_structure": "a measured one from the Crystallography Open Database"}, "ground_state": {"method": "r²SCAN+rVV10", "program": "our DFT code", "energy_above_hull_meV_per_atom": 9, "magnetic_order": "ferromagnetic", "kind_of_order_is_decided_in_this_method": false}, "notes_on_the_results": {"notes": ["No conductivity was calculated, since the Boltzmann equation needs every phonon to be real.", "There are imaginary modes at 2 of the 8 wavevectors that were calculated. The lowest calculated mode is 40i cm⁻¹ at q = (0, 1/2, 1/2). It has 64% of its kinetic energy on Cl and 36% on K. So the crystal would distort at 0 K, unless zero-point motion prevents it. Heat can make such a structure stable, which harmonic phonons can't show.", "The remaining notes are on the crystal's structure and ground state.", "Its volume ends 6% smaller than in the measured structure from which it began, which is beyond the usual error.", "The crystal's relaxation began in space group C2/m with 9 atoms in the primitive cell, and didn't keep that symmetry.", "The crystal lies 9 meV per atom above another structure of this formula, one from Alexandria in space group P2_1/c.", "The ground state's moments on plutonium are the spins alone, without the orbital moments that spin–orbit coupling brings. The real moments on plutonium, and their order, may be quite different, or they may vanish.", "The magnetic order is undecided, since the lowest states are too close to rank with confidence. The spins lie 7.1 Å or more apart and hardly couple, so they would be paramagnetic at all but the lowest temperatures.", "The gap depends on the order: in r²SCAN+rVV10 and on the same k-points, another state, with opposed spins and no net moment, has a gap that is 0.06 eV wider."]}, "run_times": {"this_property": ["Our DFT code, r²SCAN+rVV10 single point, 136 runs (spin-polarised): from 2.8 min (9 atoms, 192 k-points) to 12 min (18 atoms, 96 k-points) on 16 vCPUs (AMD EPYC), summing to 18 h.", "Our DFT code, PBEsol+U single point, 4 runs (18 atoms, spin-polarised): from 17 s (12 k-points, light settings) to 60 s (24 k-points) on 4 vCPUs (AMD EPYC), summing to 2.4 min.", "Our DFT code, PBEsol+U single point, 2 runs (spin-polarised): 25 s (9 atoms, 150 k-points) and 59 s (18 atoms, 90 k-points) on 16 vCPUs (AMD EPYC).", "Our DFT code, PBEsol+U search for the lowest filling of the orbitals, 2 runs (18 atoms, 4 k-points, spin-polarised, light settings): 16 s to 3.5 min each on 4 vCPUs (AMD EPYC).", "Our DFT code, PBEsol+U relaxation (18 atoms, 24 k-points, spin-polarised, 16 steps): 3.1 min on 16 vCPUs (AMD EPYC).", "Our DFT code, PBEsol+U single point with band energies, 2 runs (9 atoms, 150 k-points, spin-polarised): 19 s (bands at 14 k-points) and 29 s (bands at 115 k-points) on 16 vCPUs (AMD EPYC).", "Our DFT code, PBEsol+U DFPT permittivity and Born charges with their ground state (9 atoms, 4×4×4 k-mesh, spin-polarised): 1.9 min on 16 vCPUs (AMD EPYC).", "phonopy, phonon spectrum and thermal properties from given force constants (9 atoms): 3 s on 4 vCPUs (AMD EPYC).", "phonopy, phonon density of states from given force constants (9 atoms): 2 s on 4 vCPUs (AMD EPYC).", "Together these used 295 vCPU-hours."]}}